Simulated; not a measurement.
{"title": "On bare monoclinic ZrO₂(-111), GeCl₄ converts the oxide: one Zr atom leaves with Cl ligands, and the rest of the reagent stays", "sort": "conversion", "process": "A model of a step in thermal atomic layer etching. Materials and reagents are varied systematically, so this pair needn't be a known or workable etch.", "surface": "bare monoclinic ZrO₂(-111). The reacting atom is one of the top Zr atoms, chosen for its low coordination. It starts with 6 O as neighbours.", "notation": "Each energy is that of its equation's right side less the left, so it's negative where energy is released. What isn't in square brackets is a gas.", "series": [{"series": "On oxides, GeCl₄ converts the oxide: a metal atom leaves with Cl ligands, and the rest of the reagent stays", "what_changes": "the surface", "here": "bare monoclinic ZrO₂(-111)"}, {"series": "On bare monoclinic ZrO₂(-111), a reagent converts the oxide: one Zr atom leaves with Cl ligands, and the rest of the reagent stays", "what_changes": "the reagent", "here": "GeCl₄"}, {"series": "On bare monoclinic ZrO₂(-111), MCl₄ converts the oxide: one Zr atom leaves with Cl ligands, and the rest of the reagent stays", "what_changes": "the central atom M", "here": "Ge"}], "method": {"slab": "The slab was cut from the bulk crystal, with 3 trilayers, of which the lowest is held. Its back is bare and relaxed. For this record DFT relaxed all but the 36 held atoms of the slab's 108 (Zr₃₆O₇₂), in a periodic cell of 11.97 by 12.18 Å at 114° (1.33 nm²) that is 27.5 Å high.", "dft": "Plane-wave PAW DFT in our DFT code, with a cutoff of 570 eV (around which the plane waves fade out), the Γ point alone, Gaussian smearing of 0.02 eV and a dipole correction. Each gas is one molecule in a box, at the same cutoff. Structures were converged on r²SCAN+rVV10's own forces, to 0.03 eV/Å unless a doubt says otherwise, by our optimiser, in which a learned potential only chooses the next point. Each energy is then a single point with a search for lower electronic states, magnetic ones included. The values in HSE06-D3(BJ), rev-vdW-DF2, RPBE and ωB97M-V are such single points on r²SCAN+rVV10's structures, and not those methods' own minima or saddles. RPBE has no dispersion term, so can put a state that dispersion binds, as it does a large adsorbed molecule, far too high.", "search": "Each changed surface was searched with the potential PET-MAD-S 1.6, learned from r²SCAN without spin, with D3(BJ) added, in 432 relaxations from random starts, short hot dynamics, ligands placed anew and hops of anions. Only forms in which every ligand is whole and bonded to some metal atom or the new centre, and no other metal atom has moved by over 1.6 Å, were counted. Those counts include a deeper search, from new starts and with more moves of anions, for the surface with 1 Ge in place of its Zr atom. Molecules' shapes and spins were searched with the learned potential OrbMol-v2. DFT relaxed the lowest one or few of each, and its own lowest is given. A lower form may exist."}, "known_errors": ["This sort of step hasn't been checked against measurements on surfaces.", "A search with twice the effort and another seed led DFT to a form of one of the changed surfaces over 0.1 eV lower in 11 of 46 repeated cases (by up to 1.33 eV). Those repeats were made without any deeper search. On halides, slabs with 1.5 to 2.1 times the atoms changed 12 cases' energies by 0.076 eV on average (2.1% of their mean size), and by at most 0.22. VASP, on the same structures and where it found the same total moments, changed 26 cases' energies by 0.035 eV on average (1.3% of their mean size), and by at most 0.18. A finer k-mesh changed 24 cases' energies by 0.007 eV on average (0.2% of their mean size), and by at most 0.08.", "With two or more ligands on the atom, one search alone can miss a far lower form. ", "Molecules and crystals passed our check of the changes between like cases, against measured or tabulated enthalpies, which include the vibrations that these energies lack. r²SCAN+rVV10's mean errors, with their shares of the enthalpies' mean size, were 0.17 eV (5%) for 19 sublimations of halides, 0.10 eV (9%) for 13 gaseous dimers and adducts, 0.31 eV (33%) for 9 gas reactions that each exchange two to four F for Cl (half of it from InF₃ alone) and 0.33 eV (35%) for 4 reactions that form gaseous acetylacetonates. In the first two groups its values mostly lie above the enthalpies. On r²SCAN+rVV10's structures the four shares were 4, 8, 50 and 52% in HSE06-D3(BJ); 11, 10, 39 and 46% in rev-vdW-DF2; 43, 42, 41 and 53% in RPBE; 4, 5, 35 and 24% in ωB97M-V.", "Energies are electronic ones, extrapolated to no smearing, with no zero-point, thermal or entropy terms and no spin–orbit coupling. They hold for this slab and coverage, and the slab's size wasn't varied for this case.", "These are differences between minima. No barrier was calculated, nor any decomposition of the ligands, and each gas is the one written molecule, though some would condense or form larger ones.", "A conversion counts from the free reagent and the bare surface, so it includes the binding of all that stays. The merely adsorbed reagent may lie far lower, so a negative value doesn't show that the oxide is etched."], "values": [{"quantity": "energy of the conversion", "definition": "[the starting surface] + GeCl₄ → [the surface with 1 Ge in place of its Zr atom] + ZrCl₄", "eV": {"r²SCAN+rVV10": 2.3, "HSE06-D3(BJ)": 2.52, "rev-vdW-DF2": 2.24, "RPBE": 1.8, "ωB97M-V": 2.51}, "agreement": "The 4 methods with dispersion agree on the sign, and span 0.28 eV, or 12% of r²SCAN+rVV10's value. RPBE, without dispersion, has the same sign as r²SCAN+rVV10."}], "states": {"about": "All of these are r²SCAN+rVV10's, unless a key names another method. An atom's number is its place in the cell, and a bonded neighbour is any atom within about 1.3 times the sum of the covalent radii. A slab's gap and edges are those of the whole thin slab at its k-points, surface states and underside included, so they aren't the material's own. Where a molecule has no bound empty level, its LUMO is a state of its box. The dipole is the whole cell's, and is positive where its positive end is on top. Numbers differ from state to state. Positions are those of the reacting atom, its ligands and their bonded neighbours, or of the atoms around a vacancy, with the vacuum along +z.", "each": [{"state": "the starting surface", "formula": "Zr₃₆O₇₂", "bonded_neighbours_Å": {"Zr99": "O106 1.98, O75 2.00, O96 2.13, O78 2.26, O105 2.27, O102 2.28"}, "bonds_that_tie_it_to_the_surface_Å": {"Zr99": [1.98, 2.0, 2.13, 2.26, 2.27, 2.28]}, "bader_charges_e": {"Zr99": 2.65}, "gap_eV": {"r²SCAN+rVV10": 4.17, "HSE06-D3(BJ)": 5.26}, "band_edges_from_the_vacuum_eV": {"r²SCAN+rVV10": {"highest_filled": -6.88, "lowest_empty": -2.71}, "HSE06-D3(BJ)": {"highest_filled": -7.57, "lowest_empty": -2.31}}, "dipole_e_Å": 0.0, "positions_Å": "O75 -0.26 2.79 12.31; O78 -3.07 3.64 12.66; O96 0.11 5.24 13.88; Zr99 -1.19 3.55 13.91; O102 -2.42 1.66 14.27; O105 -2.34 5.45 14.36; O106 0.34 2.67 14.81"}, {"state": "GeCl₄", "formula": "GeCl₄", "bonded_neighbours_Å": {"Ge1": "Cl5 2.11, Cl3 2.11, Cl4 2.11, Cl2 2.11"}, "bader_charges_e": {"Ge1": 1.98, "Cl5": -0.49}}, {"state": "the surface with 1 Ge in place of its Zr atom", "formula": "Zr₃₅GeO₇₂", "other_starts_relaxed_by_dft_lie_higher_by_eV": [0.11, 0.19, 0.21], "bonded_neighbours_Å": {"Ge108": "O105 1.77, O75 1.78, O96 1.79, O78 1.82"}, "bonds_that_tie_it_to_the_surface_Å": {"Ge108": [1.77, 1.78, 1.79, 1.82]}, "bader_charges_e": {"Ge108": 2.44}, "gap_eV": {"r²SCAN+rVV10": 3.99, "HSE06-D3(BJ)": 5.11}, "band_edges_from_the_vacuum_eV": {"r²SCAN+rVV10": {"highest_filled": -7.12, "lowest_empty": -3.13}, "HSE06-D3(BJ)": {"highest_filled": -7.86, "lowest_empty": -2.75}}, "dipole_e_Å": -0.25, "positions_Å": "O75 -0.17 2.83 12.20; O78 -2.69 3.64 13.04; O96 -0.10 5.20 13.65; O105 0.11 2.72 14.65; Ge108 -0.95 3.63 13.58"}, {"state": "ZrCl₄", "formula": "ZrCl₄", "bonded_neighbours_Å": {"Zr1": "Cl5 2.32, Cl2 2.32, Cl4 2.32, Cl3 2.32"}, "bader_charges_e": {"Zr1": 2.35, "Cl2": -0.59, "Cl3": -0.59, "Cl4": -0.59, "Cl5": -0.59}, "homo_lumo_gap_eV": {"r²SCAN+rVV10": 5.3, "HSE06-D3(BJ)": 6.2}, "positions_Å": "Zr1 7.98 7.99 7.93; Cl2 9.73 6.72 7.08; Cl3 6.27 6.58 8.64; Cl4 8.74 9.26 9.72; Cl5 7.17 9.41 6.27"}]}, "run_times": ["r²SCAN+rVV10 relaxation in our DFT code, with the learned potential PET-MAD choosing the steps, 5 runs (108 atoms): 32 to 95 s each on 16 vCPUs (AMD EPYC, Intel Xeon).", "r²SCAN+rVV10 single point in our DFT code, with a search for lower electronic states, 5 runs (108 atoms): 66 to 140 s each on 16 vCPUs (AMD EPYC, AMD EPYC 9755, Intel Xeon 6975P-C).", "search for low forms with the learned potential PET-MAD and D3(BJ), 3 runs (108 to 111 atoms): 2,020 to 4,403 s each on 16 vCPUs (AMD EPYC, Intel Xeon).", "search for low forms with the learned potential PET-MAD and D3(BJ), 2 runs (108 to 111 atoms): 1,792 to 2,085 s each on 32 vCPUs (AMD EPYC, Intel Xeon).", "rev-vdW-DF2 single point in our DFT code, with a search for lower electronic states, 2 runs (108 atoms): 32 to 51 s each on 16 vCPUs (AMD EPYC).", "RPBE single point in our DFT code, with a search for lower electronic states, 2 runs (108 atoms): 24 to 110 s each on 16 vCPUs (AMD EPYC, Intel Xeon).", "HSE06-D3(BJ) single point in our DFT code, with a search for lower electronic states (108 atoms): 20 s on one H200.", "ωB97M-V single point in our DFT code, with a search for lower electronic states (108 atoms): 36 s on one H200.", "search for a molecule's low forms with the learned potential OrbMol-v2, 2 runs (5 atoms): 9 to 11 s each on 8 vCPUs (AMD EPYC, Intel Xeon).", "r²SCAN+rVV10 relaxation of a molecule in our DFT code, with the learned potential OrbMol-v2 choosing the steps, 2 runs (5 atoms): 15 to 17 s each on 16 vCPUs (AMD EPYC).", "r²SCAN+rVV10 single point of a molecule in our DFT code, with a search for lower electronic states, 2 runs (5 atoms): 31 to 36 s each on 8 vCPUs (AMD EPYC).", "rev-vdW-DF2 single point of a molecule in our DFT code, with a search for lower electronic states, 2 runs (5 atoms): 20 to 21 s each on 8 vCPUs (AMD EPYC).", "RPBE single point of a molecule in our DFT code, with a search for lower electronic states, 2 runs (5 atoms): 10 to 11 s each on 8 vCPUs (AMD EPYC).", "HSE06-D3(BJ) single point of a molecule in our DFT code, with a search for lower electronic states, 2 runs (5 atoms): 8 to 12 s each on one H200.", "ωB97M-V single point of a molecule in our DFT code, with a search for lower electronic states (5 atoms): 21 s on one H200.", "HSE06-D3(BJ) single point in our DFT code, with a search for lower electronic states (108 atoms): 16 s on one H100.", "ωB97M-V single point in our DFT code, with a search for lower electronic states (108 atoms): 46 s on one H100.", "ωB97M-V single point of a molecule in our DFT code, with a search for lower electronic states (5 atoms): 21 s on one H100."]}